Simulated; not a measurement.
{"formula": "Hf6FeSb2", "space_group": "P-62m", "property": "magnetic ground state among collinear orders", "method": {"name": "r²SCAN", "program": "dft", "known_error": "On metals of V to Ni other than oxides and halides in our tests, it told rightly whether a magnet has a net moment or is an antiferromagnet in 82 of 96, made strong magnets' net moments 14% too large on average, and gave moments to 13 of 22 that have no magnetic order. Its competing phases and elements may have used any of our builds. Put on one zero, their energies agreed within 0.13 meV per atom in nine of ten, but about one magnetic run in fifty ended in another state."}, "notes": ["The moments are spins alone, and a site's is that within a sphere whose radius is about 0.4 of its atom's shortest bond.", "A label such as Hf1 counts that element's sites, in the structure's order.", "The values with spin–orbit coupling rest on a further run, with no atom moved and the spins started along c. All the others leave it out.", "Plain r²SCAN's moments in the antiferromagnetic metals that we tested were about right where the measured ones are large, but 1 to 2 μB too high where those are about 2 μB or less. Plain r²SCAN also gives moments, small or large, to many metals that have no magnetic order."], "caution": "Some of these results are doubtful; see the notes after them.", "values": {"magnetic_order": "antiferromagnetic", "kind_of_order_is_decided_in_this_method": true, "net_moment_μB_per_formula_unit": 0.0, "site_moments_μB": {"Hf1": 0.0, "Hf2": [0.06, -0.06], "Fe": [1.62, -1.62]}, "with_spin_orbit": {"sizes_of_spin_moments_μB": {"Fe": 1.59}}, "without_it_on_the_same_k_points": {"sizes_of_spin_moments_μB": {"Fe": 1.59}}, "list_of_orders": [{"order": "the ground state's order (spins opposed in none of the Fe–Fe pairs at 3.60 Å and 1/3 at 7.70 Å)", "energy_meV_per_magnetic_atom": -9.7}, {"order": "spins opposed in none of the Fe–Fe pairs at 3.60 Å and 2/3 at 7.70 Å", "energy_meV_per_magnetic_atom": -6.6}, {"order": "parallel spins", "energy_meV_per_magnetic_atom": 0}, {"order": "spins opposed in half of the Fe–Fe pairs at 3.60 Å and none at 7.70 Å", "energy_meV_per_magnetic_atom": 22}, {"order": "spins opposed in all of the Fe–Fe pairs at 3.60 Å and 2/3 at 7.70 Å", "energy_meV_per_magnetic_atom": 69}]}, "structure": {"cell": {"a": 7.702, "c": 3.605}, "sites": [["Hf", "3f", 0.3971, 0, 0], ["Hf", "3g", 0.7598, 0, 0.5], ["Fe", "1a", 0, 0, 0], ["Sb", "2d", "1/3", "2/3", 0.5]], "relaxed_in": "r²SCAN", "starting_structure": "a calculated one from the Materials Project"}, "ground_state": {"method": "r²SCAN", "program": "dft", "energy_above_hull_meV_per_atom": 0}, "notes_on_the_results": {"notes": ["By their coarse meshes of k-points, the list's energies can be several meV off.", "Spins are parallel out to 7.21 Å, and opposed in 1/3 of the Fe–Fe pairs at 7.70 Å and in 1/3 at 8.50 Å. The spins form (100) layers 6.7 Å apart, two up and two down.", "This is the lowest state found from 12 collinear starts. The list's distances and energies, per Fe, are from rougher runs with fewer k-points, on the structure to which parallel spins first relaxed. With the two compared states relaxed and with the full k-points, this state lies 4.0 meV per Fe below parallel spins. The list leaves out further states, from +37 up.", "Parallel spins gain 14.1 meV per Fe by a distortion that changes the crystal's symmetry, to which an opposed order led, and the comparison allows for that.", "In its magnetic order, a distortion shifts atoms by up to 0.07 Å, which is averaged out in the structure that is given."]}}